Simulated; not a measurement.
{"step": "SiHF2* → SiHF* + F*", "face": "Ir(111)", "about": "Part of a network of reactions for the thermal atomic layer deposition of Ir on itself. The slab was cut from the crystal at rev-vdW-DF2's lattice (a = 3.859 Å), and is 11.1 Å thick, with its lowest 67% of atoms held. In rev-vdW-DF2's tests of this slab with Cl, CO and an adatom, a finer k-mesh than the energies' moved an energy of adsorption by up to 0.02 eV (1.0%), a wider cell (where the site was the same) by 0.05 eV (2.3%), and more held layers by 0.06 eV (2.9%), where the percentages are of those energies' mean size.", "method": "Plane-wave PAW DFT in our DFT code. rev-vdW-DF2 made the structures and vibrations, from starts that learned potentials proposed, and r²SCAN+rVV10, optB88-vdW and RPBE are single points on those structures. optB88-vdW is close kin to rev-vdW-DF2, so their agreement shows little, and RPBE has no dispersion, so it binds large fragments too weakly. A star marks what is adsorbed. Each fragment is alone in its cell on a clean face, where a film that grows is crowded and rough. Energies are electronic, with no zero-point energy unless they say so. The slab is Ir96, with its lowest 64 atoms held, in a cell of 1.03 nm² by 27.5 Å, with a dipole correction. Its k-mesh is 2×2 shifted for structures and 3×3 shifted for energies, which are extrapolated from a Gaussian smearing of 0.2 eV. Each energy had a search for lower electronic states. rev-vdW-DF2's also tested for a magnet, and the other methods have spin only where it found one. Wavenumbers are with the slab held still, so by the reduced mass the stretch of a bond to one of its atoms is too low, by up to about half where that atom is much the lighter. Reactants and products are each at their lowest found, and apart, from runs that aren't among those timed here. Atoms count as bonded within 1.22 times the sum of their covalent radii plus 0.1 Å, and hollows of different stacking aren't told apart.", "search": "The learned potential PET-MAD began 18 scans and 40 guesses with the bonds half made, and refined the lowest, which it also tried at 24 other places. Another learned potential climbed from 32 copies of the lowest tops. DFT tried 1 of the lowest paths, and a lower one may exist. Moves between sites and conformers are taken to be faster than the step. One calculator jumped between all these structures, which is the likely cause of any warning on its trajectory's energy.", "known_errors": ["Against 15 barriers of small molecules on Ru, Rh, Ir and NiAl, derived from measurements (three are those of functionals that match molecular beams, one of them RPBE), the mean absolute error was 0.41 eV (46% of the mean size) in rev-vdW-DF2, 0.50 (55%) in r²SCAN+rVV10, 0.35 (39%) in optB88-vdW and 0.16 (18%) in RPBE. On average rev-vdW-DF2 put the 7 from the gas 0.56 eV (77%) too low, the 5 splittings on the surface 0.29 eV (31%) too low and the 3 recombinations 0.28 eV (22%) too high. In rev-vdW-DF2, 29 differences between them of over 0.2 eV (0.87 on average) were 58% off, and 86% had the right sign. So rev-vdW-DF2 missed our pass mark (0.2 eV and 25%, with differences under 50% off and 85% right in sign). RPBE met it. Trends between faces are barely tested. No measured case had a halogen, a precursor or a large ligand, or was on Mo or a silicide.", "A random 162 steps were searched again on PET-MAD alone, about three times as hard and from another seed. In rev-vdW-DF2 its top was over 0.1 eV lower (about 14% of a typical barrier) in 24, and that much higher in 11. Only 10 of the lower ones were converged saddles that lead to the products, and those were at most 0.5 eV lower.", "As a test of the program alone, VASP made r²SCAN+rVV10 single points on the same structures for 1099 steps of smaller fragments without spin. Its barriers differed from our DFT code's by a mean 0.004 eV (0.6% of their mean size), and by at most 0.03."], "outcome": "The top is a saddle that was converged on DFT's forces, with a negative curvature along its mode. DFT relaxations from its two sides gave the structures before and after it. Those could stop at 0.05 eV/Å, so either may be a shelf and no true minimum.", "top_above_the_reactants_eV": {"rev-vdW-DF2": 1.26, "r²SCAN+rVV10": 1.25, "optB88-vdW": 1.34, "RPBE": 1.51, "range": "0.26 eV, 19% of their mean size (0.09 eV without RPBE)"}, "reaction_energy_eV": {"rev-vdW-DF2": 1.03, "r²SCAN+rVV10": 1.02, "optB88-vdW": 1.1, "RPBE": 1.11, "range": "0.09 eV, 8% of their mean size (0.08 eV without RPBE)", "signs": "agree"}, "rates": {"about": "By transition-state theory, at kT/h over the highest in free energy of the top and the two sides, with no tunnelling, diffusion or count of equivalent paths. Where two fragments meet, a constant is per site, and is to be multiplied by both coverages. The adsorbate's atoms vibrate harmonically on a rigid slab, with imaginary modes and those under 50 cm⁻¹ raised to that, which understates the entropy of what is loosely bound.", "°C": [200, 300, 400], "forward": {"rev-vdW-DF2_zero_point_change_to_the_top_eV": -0.05, "rev-vdW-DF2_prefactor_over_the_top_at_300_°C_per_s": "8.1e+11", "log10_rate_constant_per_s": {"rev-vdW-DF2": [-1.0, 1.3, 2.9], "r²SCAN+rVV10": [-0.9, 1.4, 3.0], "optB88-vdW": [-1.9, 0.5, 2.3], "RPBE": [-3.7, -1.0, 1.0], "range": [2.8, 2.4, 2.0], "range_without_RPBE": [1.0, 0.9, 0.7]}}, "backward": {"rev-vdW-DF2_zero_point_change_to_the_top_eV": -0.01, "rev-vdW-DF2_prefactor_over_the_top_at_300_°C_per_s": "1.3e+12", "log10_rate_constant_per_s": {"rev-vdW-DF2": [9.8, 10.2, 10.5], "r²SCAN+rVV10": [9.8, 10.2, 10.5], "optB88-vdW": [9.7, 10.1, 10.4], "RPBE": [7.9, 8.7, 9.2], "range": [1.9, 1.5, 1.3], "range_without_RPBE": [0.1, 0.1, 0.1]}}}, "in_rev-vdW-DF2": {"apart": {"SiHF2*": "Si to 1 Ir", "F*": "F to 1 Ir", "SiHF*": "Si to 2 Ir"}, "along_the_path": {"before": {"eV_against_the_top_on_the_structures_mesh": -0.03, "parting_Si2–F4_Å": 1.84, "bonded": "F to 1 Ir (×2); Si to 2 Ir"}, "top": {"eV_against_the_top_on_the_structures_mesh": 0.0, "parting_Si2–F4_Å": 2.15, "bonded": "Si to 2 Ir; F to 1 Ir"}, "after": {"eV_against_the_top_on_the_structures_mesh": -0.16, "parting_Si2–F4_Å": 2.96, "bonded": "Si to 3 Ir; F to 1 Ir"}}, "at_the_top": {"bonds_to_the_slab_Å": {"Si2–Ir(s)": [2.4, 2.4], "F4–Ir(s)": [2.06]}, "own_bonds_Å": {"F1–Si2": 1.72, "Si2–H3": 1.48, "Si2–F4": 2.15}, "bader_charge_e": 0.12, "bader_charges_e": {"F1": -0.82, "Si2": 2.18, "H3": -0.57, "F4": -0.67}, "work_function_eV": {"clean": 5.75, "with_it": 5.86}, "d_band_centre_of_the_bonded_atoms_when_clean_eV": -2.13, "largest_move_of_a_slab_atom_Å": 0.09, "wavenumbers_cm-1": "134i 118 122 140 177 192 362 441 450 567 940 2168", "structure_Å": "F1 0.00 0.00 2.33; Si2 0.00 1.69 2.02; H3 0.00 2.04 3.46; F4 0.00 3.85 2.07; Ir(s) -1.41 1.80 0.08; Ir(s) 1.41 1.79 0.08; Ir(s) 0.00 4.19 0.04"}}, "run_times": ["a search for a fragment's poses with the learned potential PET-MAD (100 atoms): 472 s on 16 vCPUs (AMD EPYC).", "a search for a step's saddles with the learned potential PET-MAD (100 atoms): 1,943 s on 16 vCPUs (AMD EPYC).", "rev-vdW-DF2 search for a saddle and its ends in our DFT code, with the learned potential PET-MAD choosing the steps (100 atoms): 823 s on 16 vCPUs (Intel Xeon).", "rev-vdW-DF2 relaxation of a slab in our DFT code (96 atoms): 58 s on 16 vCPUs (AMD EPYC).", "rev-vdW-DF2 single point on a slab in our DFT code, with a search for lower electronic states, 3 runs (96 to 100 atoms): 30 to 1,046 s each on 16 vCPUs (AMD EPYC, Intel Xeon).", "r²SCAN+rVV10 single point on a slab in our DFT code, with a search for lower electronic states, 2 runs (96 to 100 atoms): 206 to 281 s each on 16 vCPUs (AMD EPYC).", "optB88-vdW single point on a slab in our DFT code, with a search for lower electronic states, 2 runs (96 to 100 atoms): 52 to 68 s each on 16 vCPUs (AMD EPYC).", "RPBE single point on a slab in our DFT code, with a search for lower electronic states, 2 runs (96 to 100 atoms): 39 to 47 s each on 16 vCPUs (AMD EPYC).", "searches for saddles and their ends with a learned potential, and not DFT (100 atoms): 11 s on one shared H100.", "rev-vdW-DF2 force constants of an adsorbate by finite differences in our DFT code (100 atoms): 1,286 s on 16 vCPUs (Intel Xeon)."]}